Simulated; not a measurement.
{"material": "amorphous SiO₂/largely crystalline HfO₂ with an oxide layer of Al, at 3.6×10¹⁴ cations/cm²", "family": "thinner and thicker dipole layers between amorphous silica and largely crystalline hafnia", "design": {"dopant": "Al", "codopant": null, "share": 50, "cations": 4}, "added_cations_1e14_per_cm2": {"Al": 3.63}, "method": "Learned potentials made this structure. NEP89 quenched the two films, and PET-MAD relaxed them, and then, with every mass set to 25 u, melted the middle of the stack at 5000 K, held it at 3200 K for 4.5 ps, cooled it to 1400 K in 9 ps and then to 100 K, and relaxed it. r²SCAN at 500 eV (PAW, Γ point, dipole correction) then relaxed it for up to 12 steps, towards 0.12 eV/Å. Atoms tagged 0 stayed where the potentials put them, and those tagged 2 moved as one body. The undoped stacks' and crystalline oxides' values were calculated beforehand in the DFT code, with the same PAW files. A threshold shift is the vacuum step of a blank, which is the same stack with a layer of HfO₂, less this stack's. The blank's layer has as many cations as this one. What HSE06 adds to the blank is taken from a blank with eight. No cell was tested for whether bonds still join the silica to the hafnia.", "check_against_measurements": "At this dose the method failed its check. With La, Al and Y, mean shifts from the blank were 0.165 V off, where predicting no shift gives 0.166, though the three came out in the measured order. From the stack with no layer, which wasn't the check's zero, they were 0.05 V off. The measured values were interpolated or scaled from other doses, and the other elements and quantities are unchecked at this one. Measured with Al alone, in other stacks: +40 mV for each 10¹⁴/cm² (Suarez-Segovia et al., IEEE Electron Device Letters), and +0.12 V for 0.56 nm of its oxide (Zheng et al., IEEE Transactions on Electron Devices, 2022).", "limits": "There is no silicon channel, gate metal or fixed charge, and the layer was put at the interface by hand. The potentials have no explicit long-range electrostatics. PET-MAD's energies favour large dipoles more than r²SCAN's do, so it probably exaggerates differences between layers. The slab's free faces can set its gap. The melt's height is fixed by an assumed volume for each oxide, which the added thickness mostly repeats.", "note": "This is one small glass. Its step scatters from glass to glass by 0.6 to 1.2 V, depending on the layer, so only the mean of many is a prediction. A state's shares are as the DFT code divides it among the atoms, and another division would give other shares.", "zero_of_the_shifts": "The blank only adds HfO₂ to HfO₂, which should shift nothing, yet its vacuum step lies 0.21 ± 0.05 V from that of the stack with no layer, for an unknown cause. So the zero of these shifts is unsure by about that much, and those from the blank were mostly more negative than the measured ones.", "threshold_shift_of_all_cells_V": {"mean": 0.254, "standard_error": 0.081, "cells": 128, "mean_from_the_stack_with_no_layer": 0.468}, "r2SCAN": {"vacuum_step_hafnia_less_silica_eV": -2.794, "slab_gap_eV": 3.053, "highest_filled_state_shares": {"O": 0.96, "Si": 0.02, "Hf": 0.0, "Al": 0.02}, "lowest_empty_state_shares": {"O": 0.38, "Si": 0.01, "Hf": 0.6, "Al": 0.01}, "threshold_shift_V": 1.524, "largest_force_left_eV_per_angstrom": 0.069, "dopants": {"Al": {"effective_coordination_number": 3.86, "oxygen_bond_angstrom": 1.744, "share_of_its_oxygens_on_Si": 0.62, "share_of_its_oxygens_on_Hf": 0.5}}, "Si_O_Si_bridges": 42, "oxygens_on_one_Si": 12, "O_O_bonds": 0}, "structure_from_the_learned_potentials": {"cell_angstrom": [10.5, 10.5, 27.0], "elements": "O O Si Si O O O O O Si O O O Si Si Si O O Si O Si O O Si O Si O Si O O O O O O O Si Si O Si O Si Si Si O O O Si Si O Si O O O O Si O O Si O O O O O O Si O O O O O Si O Hf O O O O Hf Hf Hf O O O O O Hf O Hf O Hf O O O O Hf Hf O O Hf O O O Hf Hf Hf O O O O Hf O O Hf O O Hf Hf O O O O O O O O Hf O Hf O O O O Hf O O O Hf Hf O Hf O O Hf O O Al O O Al Al O O O Al", "tags": "0101110001010011111010110011101101100000001000010100000110111011010100112212122211112121211122221212111212221122211211221221111211121221222112121111111111", "positions_angstrom": [[4.548, 9.423, 6.05], [9.846, 3.423, 9.124], [1.286, 8.733, 8.659], [0.665, 2.545, 9.51], [2.726, 8.982, 14.542], [3.924, 2.301, 10.842], [8.358, 1.677, 8.221], [8.595, 7.397, 7.514], [8.01, 4.345, 7.326], [4.455, 5.656, 9.897], [7.079, 8.586, 5.561], [8.555, 9.169, 17.255], [4.397, 6.359, 8.437], [4.321, 5.8, 6.941], [6.255, 10.0, 13.056], [2.306, 9.332, 11.426], [8.68, 8.381, 9.898], [8.601, 5.943, 12.389], [9.42, 5.149, 11.277], [0.946, 1.65, 8.203], [9.332, 7.182, 8.993], [2.76, 8.645, 7.972], [5.958, 1.548, 9.439], [2.236, 3.302, 13.693], [8.089, 6.135, 5.335], [7.242, 4.876, 5.981], [6.968, 9.633, 11.645], [4.632, 2.537, 9.45], [3.548, 10.265, 11.391], [6.336, 0.711, 5.079], [5.13, 6.579, 11.137], [2.938, 5.748, 10.389], [6.229, 2.314, 7.118], [5.268, 8.565, 13.201], [2.553, 4.062, 12.312], [0.662, 1.818, 6.592], [0.393, 9.435, 5.985], [3.767, 2.085, 8.052], [6.037, 2.273, 5.52], [2.039, 2.406, 6.016], [8.977, 3.139, 7.79], [6.831, 1.205, 8.119], [0.02, 0.62, 11.846], [0.237, 0.528, 5.686], [6.647, 10.227, 7.498], [4.456, 2.57, 5.38], [3.451, 2.866, 6.635], [8.495, 9.216, 11.269], [1.895, 8.942, 5.543], [1.891, 4.72, 10.993], [9.952, 2.892, 6.507], [6.951, 3.549, 5.009], [3.434, 4.455, 6.917], [9.718, 8.455, 5.392], [8.378, 7.651, 5.927], [1.772, 3.667, 9.767], [0.754, 1.651, 10.864], [3.227, 8.516, 6.398], [9.258, 0.138, 11.015], [0.528, 5.483, 11.333], [2.874, 7.895, 11.851], [3.613, 6.975, 6.07], [2.598, 1.638, 13.432], [5.026, 4.16, 9.547], [6.135, 9.835, 6.0], [8.983, 5.799, 9.789], [0.512, 7.299, 8.836], [10.234, 1.229, 13.346], [0.296, 9.447, 7.598], [5.799, 5.492, 6.375], [4.331, 7.352, 12.346], [1.413, 9.396, 10.092], [1.452, 0.17, 20.462], [5.287, 8.924, 19.982], [4.659, 6.024, 16.192], [0.083, 0.174, 21.934], [6.368, 7.189, 18.31], [9.289, 1.92, 21.562], [1.451, 7.17, 20.46], [9.289, 8.918, 21.564], [9.712, 6.852, 17.03], [6.578, 3.545, 18.371], [0.843, 0.142, 18.351], [7.257, 5.288, 16.642], [5.332, 7.173, 21.94], [5.639, 5.31, 17.851], [8.143, 0.17, 21.99], [0.461, 5.379, 17.815], [2.564, 1.92, 20.178], [7.802, 7.297, 16.624], [9.654, 3.888, 17.314], [5.34, 0.799, 13.061], [0.084, 7.173, 21.935], [8.143, 3.67, 21.989], [4.036, 8.919, 21.565], [6.7, 7.17, 20.466], [0.715, 3.569, 14.073], [0.036, 5.426, 19.977], [1.417, 0.22, 14.53], [7.812, 1.92, 20.178], [3.845, 0.465, 17.753], [3.481, 8.214, 16.867], [7.384, 0.124, 16.311], [1.451, 3.67, 20.461], [10.473, 8.879, 17.859], [8.143, 7.169, 21.991], [5.332, 0.172, 21.939], [7.812, 5.421, 20.177], [1.396, 3.608, 18.351], [0.258, 1.992, 17.642], [7.814, 8.919, 20.178], [5.332, 3.672, 21.941], [4.036, 5.42, 21.567], [6.315, 1.917, 16.283], [7.83, 7.358, 14.748], [4.036, 1.919, 21.567], [4.525, 7.887, 15.165], [1.21, 7.294, 18.389], [0.037, 8.924, 19.978], [5.286, 5.425, 19.983], [0.58, 9.221, 15.929], [0.083, 3.671, 21.933], [2.891, 3.671, 21.989], [5.964, 8.903, 16.304], [0.177, 6.98, 14.154], [5.069, 2.014, 17.87], [7.217, 10.194, 14.372], [6.701, 0.169, 20.467], [8.879, 1.441, 16.913], [4.15, 3.841, 17.473], [1.204, 1.471, 15.99], [2.892, 0.17, 21.989], [1.472, 7.518, 15.345], [0.036, 1.925, 19.976], [2.565, 8.92, 20.174], [6.381, 0.188, 18.261], [9.288, 5.42, 21.563], [6.7, 3.67, 20.466], [5.285, 1.925, 19.983], [7.94, 3.331, 16.399], [8.448, 3.257, 14.593], [2.89, 7.17, 21.988], [4.761, 9.253, 17.974], [2.564, 5.42, 20.176], [9.329, 3.586, 11.769], [3.38, 4.752, 16.114], [9.196, 8.614, 12.554], [1.855, 5.67, 16.332], [9.692, 3.046, 13.402], [3.931, 1.238, 12.17], [1.126, 9.98, 12.441], [3.97, 6.568, 13.731], [3.299, 3.695, 14.811], [9.047, 7.174, 13.479]]}, "structure_after_r2SCAN": {"cell_angstrom": [10.5, 10.5, 27.0], "elements": "O O Si Si O O O O O Si O O O Si Si Si O O Si O Si O O Si O Si O Si O O O O O O O Si Si O Si O Si Si Si O O O Si Si O Si O O O O Si O O Si O O O O O O Si O O O O O Si O Hf O O O O Hf Hf Hf O O O O O Hf O Hf O Hf O O O O Hf Hf O O Hf O O O Hf Hf Hf O O O O Hf O O Hf O O Hf Hf O O O O O O O O Hf O Hf O O O O Hf O O O Hf Hf O Hf O O Hf O O Al O O Al Al O O O Al", "tags": "0101110001010011111010110011101101100000001000010100000110111011010100112212122211112121211122221212111212221122211211221221111211121221222112121111111111", "positions_angstrom": [[4.548, 9.423, 6.05], [9.847, 3.434, 9.117], [1.286, 8.733, 8.659], [0.672, 2.569, 9.486], [2.675, 9.024, 14.429], [3.911, 2.348, 10.814], [8.358, 1.677, 8.221], [8.595, 7.397, 7.514], [8.01, 4.345, 7.326], [4.483, 5.647, 9.876], [7.079, 8.586, 5.561], [8.443, 9.232, 17.119], [4.397, 6.359, 8.437], [4.321, 5.8, 6.941], [6.218, 10.041, 12.958], [2.282, 9.378, 11.381], [8.685, 8.394, 9.871], [8.585, 5.968, 12.327], [9.412, 5.168, 11.222], [0.946, 1.65, 8.203], [9.336, 7.192, 8.97], [2.76, 8.645, 7.972], [5.96, 1.546, 9.442], [2.166, 3.303, 13.646], [8.089, 6.135, 5.335], [7.242, 4.876, 5.981], [6.937, 9.687, 11.552], [4.644, 2.544, 9.428], [3.513, 10.32, 11.361], [6.336, 0.711, 5.079], [5.168, 6.612, 11.08], [2.982, 5.738, 10.417], [6.229, 2.314, 7.118], [5.23, 8.61, 13.103], [2.5, 4.052, 12.276], [0.662, 1.818, 6.592], [0.393, 9.435, 5.985], [3.767, 2.085, 8.052], [6.037, 2.273, 5.52], [2.039, 2.406, 6.016], [8.977, 3.139, 7.79], [6.831, 1.205, 8.119], [-0.007, 0.648, 11.787], [0.237, 0.528, 5.686], [6.647, 10.227, 7.498], [4.456, 2.57, 5.38], [3.451, 2.866, 6.635], [8.471, 9.264, 11.204], [1.895, 8.942, 5.543], [1.88, 4.733, 10.951], [9.952, 2.892, 6.507], [6.951, 3.549, 5.009], [3.434, 4.455, 6.917], [9.718, 8.455, 5.392], [8.378, 7.651, 5.927], [1.775, 3.7, 9.714], [0.763, 1.697, 10.859], [3.227, 8.516, 6.398], [9.239, 0.18, 10.942], [0.522, 5.503, 11.295], [2.868, 7.933, 11.74], [3.613, 6.975, 6.07], [2.554, 1.651, 13.396], [5.066, 4.161, 9.528], [6.135, 9.835, 6.0], [8.978, 5.808, 9.747], [0.512, 7.299, 8.836], [10.179, 1.244, 13.29], [0.296, 9.447, 7.598], [5.799, 5.492, 6.375], [4.317, 7.386, 12.239], [1.375, 9.451, 10.064], [1.292, 0.232, 20.332], [5.127, 8.986, 19.852], [4.533, 6.069, 16.091], [-0.077, 0.235, 21.804], [6.225, 7.263, 18.183], [9.129, 1.981, 21.432], [1.291, 7.232, 20.33], [9.129, 8.98, 21.434], [9.554, 6.902, 16.972], [6.45, 3.592, 18.251], [0.699, 0.202, 18.235], [7.135, 5.345, 16.531], [5.172, 7.234, 21.811], [5.526, 5.368, 17.727], [7.984, 0.231, 21.86], [0.325, 5.429, 17.681], [2.404, 1.982, 20.048], [7.679, 7.357, 16.495], [9.533, 3.947, 17.163], [5.302, 0.838, 13.014], [-0.076, 7.234, 21.805], [7.983, 3.732, 21.859], [3.876, 8.98, 21.436], [6.54, 7.232, 20.337], [0.645, 3.58, 14.026], [-0.124, 5.487, 19.847], [1.351, 0.255, 14.456], [7.652, 1.982, 20.048], [3.75, 0.507, 17.596], [3.394, 8.247, 16.753], [7.287, 0.187, 16.19], [1.291, 3.732, 20.331], [10.346, 8.931, 17.733], [7.983, 7.231, 21.861], [5.172, 0.233, 21.809], [7.652, 5.483, 20.048], [1.257, 3.668, 18.233], [0.129, 2.054, 17.51], [7.654, 8.981, 20.048], [5.172, 3.733, 21.811], [3.876, 5.481, 21.437], [6.201, 1.97, 16.151], [7.735, 7.384, 14.627], [3.877, 1.98, 21.438], [4.453, 7.929, 15.038], [1.088, 7.352, 18.257], [-0.123, 8.986, 19.848], [5.126, 5.486, 19.853], [0.522, 9.265, 15.837], [-0.077, 3.733, 21.803], [2.731, 3.732, 21.859], [5.872, 8.966, 16.166], [0.094, 7.035, 14.122], [4.952, 2.065, 17.727], [7.194, 10.225, 14.266], [6.541, 0.231, 20.337], [8.768, 1.505, 16.773], [4.028, 3.899, 17.393], [1.113, 1.524, 15.901], [2.732, 0.231, 21.859], [1.433, 7.57, 15.26], [-0.124, 1.986, 19.846], [2.405, 8.982, 20.044], [6.267, 0.252, 18.146], [9.128, 5.481, 21.433], [6.54, 3.732, 20.337], [5.125, 1.987, 19.853], [7.818, 3.392, 16.251], [8.36, 3.277, 14.468], [2.731, 7.231, 21.858], [4.668, 9.295, 17.833], [2.404, 5.482, 20.046], [9.299, 3.61, 11.705], [3.264, 4.796, 16.034], [9.146, 8.684, 12.516], [1.747, 5.706, 16.226], [9.641, 3.06, 13.321], [3.895, 1.29, 12.131], [1.09, 10.005, 12.398], [3.93, 6.604, 13.621], [3.224, 3.704, 14.765], [8.989, 7.22, 13.394]]}, "run_times": ["melt and quench of 2 cells with the learned potential PET-MAD, 64 runs (154 atoms): 1,910 to 7,190 s each on 4 vCPUs (AMD EPYC, Intel Xeon).", "r²SCAN relaxation, 128 runs (154 atoms): 103 to 840 s each on 16 vCPUs (AMD EPYC, Intel Xeon).", "HSE06 single point, 4 runs (154 atoms): 361 to 595 s each on 16 vCPUs (AMD EPYC)."]}